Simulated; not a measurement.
{"formula": "TaIr2Ge2", "space_group": "Pnnm", "property": "relaxed structure and formation energy", "method": {"name": "r²SCAN", "program": "dft", "known_error": "On alloys and other crystals with few anions or none in our tests, it missed measured formation enthalpies by 0.05 eV per atom and volumes by 1.5% on average. Its competing phases and elements may have used one too. Put on one zero, their energies agreed within 0.13 meV per atom in nine of ten, but about one magnetic run in fifty ended in another state."}, "notes": ["A learned potential took the relaxation's first steps, and DFT finished it. No distortion of lower symmetry was looked for, except any that an order of spins or orbitals brings, so the crystal may be unstable against one.", "The values with spin–orbit coupling rest on a further run, with no atom moved. All the others leave it out.", "The hull is built from a list of measured and predicted phases of these elements, in the same method. Most of those were relaxed by a learned potential and then loosely by DFT, which in a few left the potential's cell as it was.", "In our tests the cohesive energies of 22 transition metals missed by 0.4 eV per atom on average, and a compound carries its elements' errors in proportion.", "The states at the Fermi level are averaged over about 0.1 eV.", "A label such as Ir1 counts that element's sites, in the structure's order.", "The formation energy is relative to bcc Ta, fcc Ir and diamond Ge.", "Our list of phases has no other structure of this formula, so none was compared."], "values": {"formation_energy_eV_per_atom": -0.499, "energy_above_hull_meV_per_atom": 73, "cohesive_energy_eV_per_atom": 6.49, "band_gap_eV": 0.0, "states_at_fermi_level_per_eV_per_atom": 0.4, "unenhanced_sommerfeld_coefficient_mJ_per_K2_per_mol_of_atoms": 0.95, "density_g_per_cm3": 15.06, "volume_Å3_per_atom": 15.68, "magnetic_order": "none", "formation_energy_with_spin_orbit_eV_per_atom": -0.49, "band_gap_with_spin_orbit_eV": 0.0, "states_at_fermi_level_with_spin_orbit_per_eV_per_atom": 0.41, "dimensions_of_bonding": 3, "is_polar": false, "nearest_neighbours_Å": {"Ge–Ge": 2.48, "Ir–Ge": 2.5, "Ta–Ir": 2.76}, "neighbours": {"Ta": "7 Ir (2 at 2.76, 2 at 2.79 and 3 at 2.87 Å), 4 Ge (2 at 2.88 and 2 at 2.91 Å) and 2 Ta at 2.93 Å", "Ir1": "3 Ge (2 at 2.50 and 1 at 2.52 Å), 4 Ta (2 at 2.76 and 2 at 2.79 Å) and 4 Ir (2 at 2.84 and 2 at 2.93 Å)", "Ir2": "5 Ge (3 at 2.52 and 2 at 2.60 Å), 3 Ir (1 at 2.84 and 2 at 2.93 Å) and 3 Ta at 2.87 Å", "Ge1": "3 Ge (1 at 2.48 and 2 at 2.93 Å), 3 Ir at 2.52 Å and 2 Ta at 2.91 Å", "Ge2": "5 Ir (2 at 2.50, 1 at 2.52 and 2 at 2.60 Å), 2 Ta at 2.88 Å and 2 Ge at 2.93 Å"}, "lowest_mixture_of_other_formulas": [{"formula": "TaIrGe", "space_group": "F-43m", "share_of_atoms": 0.557, "formation_energy_eV_per_atom": -0.703, "structure_is_from": "Alexandria"}, {"formula": "Ir4Ge5", "space_group": "P-4c2", "share_of_atoms": 0.386, "formation_energy_eV_per_atom": -0.355, "structure_is_from": "the Materials Project"}, {"formula": "TaIr3", "space_group": "Pm-3m", "share_of_atoms": 0.057, "formation_energy_eV_per_atom": -0.751, "structure_is_from": "the Materials Project"}], "energy_above_that_mixture_meV_per_atom": 73}, "structure": {"cell": {"a": 8.516, "b": 12.573, "c": 2.928}, "sites": [["Ta", "4g", 0.1088, 0.1303, 0], ["Ir", "4g", 0.3558, 0.4434, 0], ["Ir", "4g", 0.4184, 0.2212, 0], ["Ge", "4g", 0.1154, 0.56, 0], ["Ge", "4g", 0.2911, 0.816, 0]], "relaxed_in": "r²SCAN", "before_relaxation": {"source": "a calculated one from the Open Quantum Materials Database", "space_group": "Pnnm", "cell": {"a": 8.58, "b": 12.641, "c": 2.95}, "sites": [["Ta", "4g", 0.1088, 0.1309, 0], ["Ir", "4g", 0.3564, 0.4441, 0], ["Ir", "4g", 0.4173, 0.2219, 0], ["Ge", "4g", 0.116, 0.5599, 0], ["Ge", "4g", 0.2937, 0.8175, 0]]}}, "notes_on_the_results": {"notes": ["The relaxed crystal is itself among the listed phases, one from OQMD.", "No lower state came from starting with parallel or opposed spins."]}, "run_times": {"relaxation_and_ground_state": ["r²SCAN single point, 3 runs (20 atoms): from 22 s (96 k-points, light settings) to 42 s (32 k-points, spin-polarised) on 4 vCPUs (AMD EPYC), summing to 89 s.", "r²SCAN single point, 9 runs: from 13 s (20 atoms, 96 k-points, spin-polarised, light settings) to 60 s (40 atoms, 48 k-points, spin-polarised, light settings) on 16 vCPUs (AMD EPYC), summing to 4.0 min.", "r²SCAN relaxation (20 atoms, 144 k-points, 7 steps): 19 s on 16 vCPUs (AMD EPYC).", "r²SCAN single point with band energies (20 atoms, 168 k-points, bands at 162 k-points): 30 s on 16 vCPUs (AMD EPYC).", "r²SCAN single point with density of states (20 atoms, 72 k-points, 576-point k-mesh for the density of states): 21 s on 16 vCPUs (AMD EPYC).", "r²SCAN+SOC single point with density of states (20 atoms, 72 k-points, 576-point k-mesh for the density of states): 80 s on 16 vCPUs (AMD EPYC).", "Together these used 1.8 vCPU-hours."]}}